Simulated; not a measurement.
{"material": "amorphous SiO₂/largely crystalline HfO₂ with an oxide layer of 75% Sn and 25% Tc", "family": "dipole layers between amorphous silica and largely crystalline hafnia", "design": {"dopant": "Tc", "codopant": "Sn", "share": 75}, "added_cations_1e14_per_cm2": {"Sn": 5.44, "Tc": 1.81}, "method": "Learned potentials made this structure. NEP89 quenched the two films, and PET-MAD relaxed them, and then, with every mass set to 25 u, melted the middle of the stack at 5000 K, held it at 3200 K for 4.5 ps, cooled it to 1400 K in 9 ps and then to 100 K, and relaxed it. r²SCAN at 500 eV (PAW, Γ point, dipole correction) then relaxed it for up to 12 steps, towards 0.12 eV/Å. Atoms tagged 0 stayed where the potentials put them, and those tagged 2 moved as one body. The undoped stacks' and crystalline oxides' values were calculated beforehand in the DFT code, with the same PAW files. A threshold shift is the vacuum step of a blank, which is the same stack with a layer of HfO₂, less this stack's. In trials with Tc alone, no chain of bonds joined the silica to the hafnia in 8 of 11 cells. The shift of such a cell is that of two separate faces with the oxide between them, and not of a bonded gate stack.", "check_against_measurements": "This method missed its check: for six elements, differences between mean shifts were 0.32 V off, where 0.25 was allowed and predicting no change gives 0.44. That supports a large change's direction, and not its size. The other quantities are unchecked. No measured shift was compared for Sn. No measured shift was compared for Tc.", "limits": "There is no silicon channel, gate metal or fixed charge, and the layer was put at the interface by hand. The potentials have no explicit long-range electrostatics. PET-MAD's energies favour large dipoles more than r²SCAN's do, so it probably exaggerates differences between layers. The slab's free faces can set its gap. The melt's height is fixed by an assumed volume for each oxide, which the added thickness mostly repeats.", "note": "This is one small glass. Its step scatters from glass to glass by 0.6 to 1.2 V, depending on the layer, so only the mean of many is a prediction. A state's shares are as the DFT code divides it among the atoms, and another division would give other shares.", "zero_of_the_shifts": "The blank only adds HfO₂ to HfO₂, which should shift nothing, yet its vacuum step lies 0.26 ± 0.05 V from that of the stack with no layer, for an unknown cause. So the zero of these shifts is unsure by about that much, and those from the blank were mostly more negative than the measured ones.", "threshold_shift_of_all_cells_V": {"mean": 0.016, "standard_error": 0.079, "cells": 110, "mean_from_the_stack_with_no_layer": 0.303}, "r2SCAN": {"vacuum_step_hafnia_less_silica_eV": -1.614, "slab_gap_eV": 1.806, "highest_filled_state_shares": {"Si": 0.0, "O": 0.95, "Hf": 0.05, "Sn": 0.0, "Tc": 0.0}, "lowest_empty_state_shares": {"Si": 0.0, "O": 0.5, "Hf": 0.01, "Sn": 0.03, "Tc": 0.46}, "threshold_shift_V": 0.347, "largest_force_left_eV_per_angstrom": 0.148, "dopants": {"Sn": {"effective_coordination_number": 4.64, "oxygen_bond_angstrom": 1.988, "share_of_its_oxygens_on_Si": 0.35, "share_of_its_oxygens_on_Hf": 0.43}, "Tc": {"effective_coordination_number": 3.83, "oxygen_bond_angstrom": 1.713, "share_of_its_oxygens_on_Si": 0.0, "share_of_its_oxygens_on_Hf": 0.38}}, "Si_O_Si_bridges": 43, "oxygens_on_one_Si": 10, "O_O_bonds": 0}, "structure_from_the_learned_potentials": {"cell_angstrom": [10.5, 10.5, 30.0], "elements": "Si O Si O O O O O O Si O O Si O O O Si O O O Si O O O Si O O O O O Si O Si Si Si Si Si Si O O O O O Si Si O O O Si O O Si O Si Si O O Si O Si O O O O Si O O O O O Si O O O O Hf O O O O Hf O O Hf O Hf Hf O O O O O Hf O Hf O Hf O Hf Hf Hf O Hf O Hf O Hf O Hf O O Hf O O Hf O Hf O O O O O O Hf Hf Hf Hf O O O O Hf O O O O O O O O O Hf O O Sn Sn Tc O O O O O Sn O O O O O O O O Sn Tc O O O O O O Sn Sn", "tags": "110101100111101110000000111110101111000111001001001010011001101110010001122221121222121211112112111212122211222112112211121112211222222211112212111111111111111111111111111", "positions_angstrom": [[10.328, 1.573, 13.27], [8.877, 1.372, 12.577], [9.562, 9.841, 6.428], [1.286, 7.848, 9.551], [8.583, 8.67, 5.82], [0.825, 2.314, 12.23], [10.156, 0.954, 17.116], [3.155, 3.699, 7.983], [9.185, 4.072, 5.723], [3.242, 5.345, 11.371], [1.354, 10.192, 9.783], [0.839, 8.118, 14.16], [8.099, 7.989, 9.51], [2.905, 9.26, 7.715], [3.694, 8.777, 10.227], [5.822, 3.42, 9.861], [2.426, 9.028, 9.249], [1.441, 1.63, 7.418], [7.373, 2.01, 5.902], [2.531, 6.176, 7.433], [7.741, 3.559, 6.354], [5.068, 5.57, 7.712], [2.299, 7.861, 5.492], [6.284, 1.317, 8.174], [9.454, 10.02, 17.325], [1.466, 2.853, 9.728], [7.143, 8.237, 10.796], [4.416, 4.357, 11.922], [6.743, 0.063, 11.9], [8.574, 0.166, 7.445], [6.668, 8.976, 12.171], [7.752, 3.458, 8.009], [3.658, 8.367, 11.818], [6.92, 2.525, 9.064], [5.89, 3.891, 11.438], [7.508, 1.464, 11.757], [7.122, 0.737, 6.917], [2.515, 6.272, 5.815], [0.587, 4.054, 7.438], [2.554, 9.294, 12.548], [6.485, 2.629, 12.276], [3.513, 5.611, 9.81], [2.121, 0.061, 5.514], [1.067, 1.28, 5.85], [0.264, 9.004, 10.163], [4.037, 5.784, 5.338], [10.129, 0.573, 5.515], [9.304, 9.087, 9.501], [3.575, 5.255, 8.267], [0.416, 9.106, 6.939], [6.891, 5.147, 11.613], [7.108, 8.424, 6.518], [9.85, 3.91, 10.712], [5.492, 5.781, 6.152], [1.964, 9.177, 6.389], [8.796, 6.543, 9.692], [5.118, 8.6, 12.448], [1.657, 3.068, 8.155], [7.347, 8.009, 8.078], [0.843, 3.443, 11.09], [9.69, 5.804, 12.879], [6.373, 9.893, 6.359], [3.264, 6.804, 12.06], [1.795, 4.669, 11.612], [1.0, 9.234, 13.031], [0.985, 2.749, 5.14], [1.237, 5.369, 5.267], [7.846, 1.83, 10.202], [6.233, 7.219, 5.886], [6.572, 4.59, 5.826], [0.334, 4.105, 5.838], [7.554, 8.538, 13.452], [7.541, 6.855, 21.152], [2.326, 8.208, 23.039], [0.564, 3.275, 24.854], [4.075, 7.094, 23.326], [5.821, 5.688, 22.84], [4.048, 6.839, 21.216], [8.453, 9.906, 16.03], [7.58, 0.468, 24.791], [5.821, 0.213, 20.737], [4.071, 3.279, 24.852], [0.57, 0.466, 24.797], [4.069, 1.844, 23.328], [9.351, 1.998, 19.438], [0.575, 7.092, 23.332], [2.345, 5.494, 20.703], [7.567, 3.278, 24.85], [0.529, 4.356, 20.579], [0.514, 6.269, 17.695], [0.65, 6.816, 21.109], [5.648, 0.224, 16.568], [9.318, 4.427, 24.427], [5.746, 9.377, 19.18], [5.818, 5.458, 20.748], [2.314, 0.431, 22.842], [7.508, 2.969, 19.575], [2.53, 6.79, 19.153], [0.808, 8.002, 19.146], [2.317, 4.426, 24.427], [2.276, 0.135, 20.701], [5.819, 2.959, 23.032], [4.123, 8.16, 19.597], [4.068, 5.718, 24.794], [0.565, 1.841, 23.325], [4.082, 8.527, 24.854], [9.243, 0.29, 20.667], [2.587, 4.198, 18.91], [5.82, 4.428, 24.421], [7.575, 8.527, 24.852], [5.826, 8.211, 23.031], [7.405, 8.187, 19.429], [4.116, 1.588, 21.167], [9.318, 5.687, 22.847], [4.16, 2.852, 19.525], [1.501, 5.117, 15.217], [9.328, 9.68, 24.423], [9.329, 8.209, 23.039], [2.387, 1.608, 19.276], [7.588, 4.315, 21.103], [2.45, 9.284, 19.16], [0.58, 8.524, 24.86], [5.774, 6.859, 19.302], [9.019, 6.027, 17.435], [9.265, 5.595, 20.715], [7.571, 1.843, 23.321], [5.828, 9.676, 24.422], [0.377, 9.574, 20.502], [4.414, 2.636, 17.29], [5.823, 0.435, 22.84], [7.566, 5.72, 24.799], [7.575, 7.094, 23.326], [4.072, 0.468, 24.796], [2.316, 2.955, 23.042], [9.324, 0.434, 22.836], [2.312, 5.683, 22.844], [5.847, 1.599, 19.22], [0.08, 8.883, 17.5], [4.021, 4.298, 20.984], [8.883, 4.486, 16.184], [0.569, 5.716, 24.804], [2.327, 9.677, 24.428], [7.514, 1.602, 21.173], [9.318, 2.962, 23.034], [0.203, 6.308, 14.397], [1.86, 4.922, 17.168], [4.371, 7.041, 16.015], [5.955, 7.086, 15.268], [0.616, 3.35, 17.494], [8.716, 4.637, 18.918], [7.524, 2.346, 17.338], [0.049, 8.857, 11.756], [8.78, 5.416, 11.256], [4.066, 9.57, 21.07], [9.282, 7.159, 19.335], [0.508, 0.149, 13.62], [9.206, 6.926, 15.512], [7.591, 9.561, 20.987], [8.612, 9.937, 18.756], [4.224, 8.19, 17.26], [10.136, 2.478, 14.57], [0.724, 2.726, 19.443], [5.871, 1.884, 16.68], [0.621, 1.521, 21.198], [5.997, 2.433, 15.109], [3.867, 5.492, 16.683], [3.281, 7.448, 14.832], [7.593, 7.537, 17.371], [5.812, 4.102, 19.212], [9.517, 2.662, 16.4], [7.728, 8.219, 15.389]]}, "structure_after_r2SCAN": {"cell_angstrom": [10.5, 10.5, 30.0], "elements": "Si O Si O O O O O O Si O O Si O O O Si O O O Si O O O Si O O O O O Si O Si Si Si Si Si Si O O O O O Si Si O O O Si O O Si O Si Si O O Si O Si O O O O Si O O O O O Si O O O O Hf O O O O Hf O O Hf O Hf Hf O O O O O Hf O Hf O Hf O Hf Hf Hf O Hf O Hf O Hf O Hf O O Hf O O Hf O Hf O O O O O O Hf Hf Hf Hf O O O O Hf O O O O O O O O O Hf O O Sn Sn Tc O O O O O Sn O O O O O O O O Sn Tc O O O O O O Sn Sn", "tags": "110101100111101110000000111110101111000111001001001010011001101110010001122221121222121211112112111212122211222112112211121112211222222211112212111111111111111111111111111", "positions_angstrom": [[10.318, 1.583, 13.276], [8.864, 1.348, 12.592], [9.562, 9.841, 6.428], [1.278, 7.889, 9.573], [8.583, 8.67, 5.82], [0.823, 2.294, 12.22], [10.237, 1.398, 17.129], [3.155, 3.699, 7.983], [9.185, 4.072, 5.723], [3.238, 5.372, 11.381], [1.367, 10.24, 9.742], [0.853, 7.999, 13.997], [8.108, 8.054, 9.508], [2.905, 9.26, 7.715], [3.697, 8.8, 10.218], [5.78, 3.381, 9.849], [2.426, 9.054, 9.249], [1.441, 1.63, 7.418], [7.373, 2.01, 5.902], [2.531, 6.176, 7.433], [7.741, 3.559, 6.354], [5.068, 5.57, 7.712], [2.299, 7.861, 5.492], [6.284, 1.317, 8.174], [9.513, 10.477, 17.308], [1.433, 2.907, 9.732], [7.168, 8.353, 10.803], [4.412, 4.377, 11.92], [6.635, 0.212, 11.818], [8.574, 0.166, 7.445], [6.637, 9.132, 12.133], [7.752, 3.458, 8.009], [3.65, 8.406, 11.809], [6.913, 2.53, 9.055], [5.88, 3.945, 11.389], [7.523, 1.55, 11.741], [7.122, 0.737, 6.917], [2.515, 6.272, 5.815], [0.587, 4.054, 7.438], [2.526, 9.341, 12.506], [6.575, 2.767, 12.277], [3.49, 5.615, 9.812], [2.121, 0.061, 5.514], [1.067, 1.28, 5.85], [0.261, 9.076, 10.136], [4.037, 5.784, 5.338], [10.129, 0.573, 5.515], [9.311, 9.148, 9.452], [3.575, 5.255, 8.267], [0.416, 9.106, 6.939], [6.831, 5.246, 11.441], [7.108, 8.424, 6.518], [9.838, 3.957, 10.823], [5.492, 5.781, 6.152], [1.964, 9.177, 6.389], [8.841, 6.63, 9.738], [5.11, 8.679, 12.435], [1.657, 3.068, 8.155], [7.347, 8.009, 8.078], [0.843, 3.467, 11.117], [9.342, 5.875, 13.027], [6.373, 9.893, 6.359], [3.292, 6.836, 12.066], [1.79, 4.695, 11.654], [0.975, 9.246, 13.012], [0.985, 2.749, 5.14], [1.237, 5.369, 5.267], [7.882, 1.894, 10.191], [6.233, 7.219, 5.886], [6.572, 4.59, 5.826], [0.334, 4.105, 5.838], [7.542, 8.853, 13.45], [7.632, 7.367, 21.131], [2.408, 8.723, 23.021], [0.645, 3.79, 24.836], [4.157, 7.61, 23.308], [5.903, 6.203, 22.822], [4.13, 7.35, 21.203], [8.508, 10.371, 16.014], [7.662, 0.983, 24.773], [5.909, 0.743, 20.715], [4.153, 3.794, 24.835], [0.652, 0.981, 24.779], [4.151, 2.359, 23.31], [9.433, 2.502, 19.425], [0.657, 7.607, 23.315], [2.429, 6.012, 20.689], [7.649, 3.793, 24.832], [0.598, 4.871, 20.544], [0.64, 6.736, 17.668], [0.725, 7.331, 21.086], [5.781, 0.738, 16.612], [9.4, 4.942, 24.41], [5.834, 9.899, 19.185], [5.897, 5.977, 20.733], [2.396, 0.946, 22.825], [7.6, 3.49, 19.533], [2.617, 7.318, 19.162], [0.897, 8.516, 19.144], [2.399, 4.942, 24.41], [2.367, 0.652, 20.691], [5.901, 3.474, 23.015], [4.204, 8.686, 19.596], [4.15, 6.234, 24.776], [0.647, 2.356, 23.308], [4.164, 9.042, 24.836], [9.315, 0.797, 20.655], [2.659, 4.706, 18.892], [5.902, 4.944, 24.404], [7.657, 9.042, 24.834], [5.908, 8.726, 23.013], [7.483, 8.702, 19.425], [4.221, 2.111, 21.131], [9.4, 6.202, 22.829], [4.245, 3.38, 19.497], [1.606, 5.38, 15.182], [9.41, 10.195, 24.405], [9.411, 8.724, 23.021], [2.478, 2.122, 19.27], [7.693, 4.831, 21.061], [2.522, 9.811, 19.156], [0.662, 9.039, 24.842], [5.848, 7.379, 19.299], [9.144, 6.571, 17.43], [9.343, 6.099, 20.698], [7.653, 2.358, 23.304], [5.91, 10.192, 24.405], [0.454, 10.092, 20.486], [4.499, 3.154, 17.272], [5.905, 0.95, 22.822], [7.648, 6.235, 24.782], [7.657, 7.609, 23.309], [4.154, 0.983, 24.778], [2.398, 3.47, 23.024], [9.406, 0.949, 22.818], [2.394, 6.198, 22.826], [5.956, 2.123, 19.148], [0.12, 9.32, 17.481], [4.099, 4.811, 20.96], [9.333, 5.012, 16.009], [0.651, 6.231, 24.786], [2.409, 10.192, 24.41], [7.585, 2.124, 21.142], [9.399, 3.477, 23.016], [0.008, 6.289, 14.473], [1.924, 5.335, 17.121], [4.375, 7.6, 16.041], [5.969, 7.554, 15.329], [0.724, 3.747, 17.491], [8.798, 5.142, 18.834], [7.653, 2.942, 17.268], [0.006, 8.984, 11.723], [8.745, 5.471, 11.268], [4.149, 10.094, 21.064], [9.372, 7.649, 19.305], [0.488, 0.154, 13.676], [9.208, 7.387, 15.51], [7.675, 10.078, 20.986], [8.686, 10.432, 18.746], [4.287, 8.747, 17.294], [10.107, 2.598, 14.509], [0.805, 3.219, 19.443], [5.968, 2.4, 16.685], [0.707, 2.04, 21.18], [6.07, 2.908, 15.103], [3.872, 6.044, 16.675], [3.311, 8.092, 14.873], [7.672, 8.046, 17.383], [5.899, 4.628, 19.198], [9.659, 3.085, 16.332], [7.761, 8.689, 15.385]]}, "run_times": ["melt and quench of 2 cells with the learned potential PET-MAD, 64 runs (171 atoms): 4,347 to 7,940 s each on 4 vCPUs (AMD EPYC).", "r²SCAN relaxation, 126 runs (171 atoms): 133 to 1,594 s each on 16 vCPUs (AMD EPYC, Intel Xeon).", "HSE06 single point, 4 runs (171 atoms): 742 to 1,314 s each on 16 vCPUs (AMD EPYC)."]}